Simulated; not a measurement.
{"formula": "Sr2CaF7", "space_group": "C2/m", "property": "magnetocrystalline anisotropy and orbital moments", "method": {"name": "r²SCAN with spin–orbit coupling, by second variation with a local stand-in for r²SCAN's exchange–correlation kernel in the spins' response", "program": "dft", "known_error": "Our tests hardly cover such a crystal, and so don't give its error."}, "notes": ["These values belong to the calculated collinear order, which may well not be the real one, and another order would have others.", "Orbital moments are means over a site's atoms, within atomic spheres, in second variation, and positive where parallel to the atom's spin.", "The finest k-mesh has 640 points, with 157 empty bands and a smearing of 0.05 eV.", "An element's sites are numbered as they come in the structure.", "The remaining notes are on the crystal's structure and ground state.", "Where the moments lie on non-metals, the gap in r²SCAN can be far narrower than a hybrid functional's.", "r²SCAN can choose the wrong magnetic order, or give one to a crystal that really has none."], "caution": "Some of these results are doubtful; see the notes after them.", "structure": {"cell": {"a": 7.019, "b": 4.021, "c": 9.998, "beta": 92.13}, "sites": [["Sr", "4i", 0.3182, 0, 0.6769], ["Ca", "2a", 0, 0, 0], ["F", "2c", 0, 0, 0.5], ["F", "4i", 0.0111, 0, 0.2298], ["F", "4i", 0.3297, 0, 0.927], ["F", "4i", 0.3533, 0, 0.4076]], "relaxed_in": "r²SCAN", "starting_structure": "a calculated one from the Alexandria database"}, "values": {"anisotropy_constant_MJ_per_m3": 0.034, "anisotropy_energy_meV_per_magnetic_atom": 0.03, "easy_axis": "b", "hard_axis": "[1 0 0.35]", "direction_is_clear_of_the_known_error": false, "spin_magnetisation_T": 0.08, "orbital_moments_μB": {"spins along b": {"F1": 0.0, "F4": 0.001}, "spins along [2 0 −3]": {"F1": 0.011, "F4": 0.004}}}, "ground_state": {"method": "r²SCAN", "program": "dft", "energy_above_hull_meV_per_atom": 65, "magnetic_order": "ferromagnetic", "kind_of_order_is_decided_in_this_method": false}, "notes_on_the_results": {"notes": ["These values may be far off, even in sign, since it is an insulator in which F's moment isn't that of a d shell.", "Spin–orbit coupling is added to the collinear state by second variation. In r²SCAN the spin moments within atomic spheres are F1 0.64, F4 0.17 μB. Without spin–orbit coupling, and on a rough k-mesh, the gap is about 0.2 eV.", "The easiest direction comes out as b. Spins along [2 0 −3] cost 0.0297 meV per magnetic atom more, and along [1 0 0.35], the hardest, 0.0362. The barrier between the first two is K = 0.0338 MJ/m³. K is less than semilocal functionals usually miss by in an insulator, so which direction is easier isn't settled.", "In meV per magnetic atom, the energy along [2 0 −3] less that along b is made of +0.0245 from spin–orbit coupling in second variation and +0.0052 from the dipolar fields of every atom's moment, an anion's too (without a sample's shape). Half the change in each element's spin–orbit energy is Sr −0.0033, Ca +0.0000, F +0.0287. That splits what two elements cause together equally between them, and would add up to the first part if second order were exact.", "The anisotropy field 2|K|/M would be 1.03 T and the hardness 2.49, but no field, magnetic hardness or energy product is given as a value, since K's sign isn't settled.", "The anisotropy is for 0 K, and includes the dipolar energy. We haven't tested the orbital moments against measurements. The anisotropy belongs to the distorted crystal, and can be quite different in space group R-3m, with which the relaxation began.", "The remaining notes are on the crystal's structure and ground state.", "The crystal's relaxation began in space group R-3m with 10 atoms in the primitive cell, and didn't keep that symmetry.", "The magnetic order is undecided, since the lowest states are too close to rank with confidence."]}, "run_times": {"this_property": ["r²SCAN single point with force-theorem magnetic anisotropy, 2 runs (20 atoms, 80 k-points, spin-polarised): 93 s and 4.4 min (640-point k-mesh for the non-self-consistent bands) on 16 vCPUs.", "pymatgen, Ewald sums of magnetic dipoles: 1 s on 4 vCPUs (Intel Xeon).", "Together these used 95 vCPU-minutes."]}}